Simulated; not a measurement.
{"formula": "Rb2CeScS4", "space_group": "P2/m", "property": "refractive index and optical absorption", "method": {"name": "r²SCAN+rVV10 by independent particles, moved to HSE06's gap, without excitons, local fields, phonons or spin–orbit coupling", "program": "dft", "known_error": "We have no test on magnets, and in our tests on 54 other crystals with direct gaps over 1.2 eV, it missed the refractive index measured below the gap by 3% on average."}, "notes": ["Spin–orbit coupling, which is left out, splits a partly filled f shell, and may change the gap and this spectrum markedly.", "The onsets share the error of HSE06's gap. We have no test on such magnets, and in our tests on 44 magnetic insulators of 3d metals HSE06 missed the measured gap by 0.7 eV on average.", "Coordinates of k are in the reciprocal axes of the conventional cell.", "The remaining notes are on the crystal's structure and ground state.", "r²SCAN leaves the 4f electron of trivalent Ce at the Fermi level, which can make an insulator a metal. A partly filled 4f shell has several states in r²SCAN, and a calculation can end in one that is up to 0.1 eV per atom above the lowest.", "Beside the open 4f shell of trivalent Ce, Eu or Yb, the gap in r²SCAN+rVV10 usually opens at the 4f levels, and was 4 to 8 times too narrow in our tests on five oxides.", "r²SCAN+rVV10 can choose the wrong magnetic order, or give one to a crystal that really has none."], "caution": "Some of these results are doubtful; see the notes after them.", "structure": {"cell": {"a": 7.006, "b": 4.039, "c": 7.931, "beta": 106.95}, "sites": [["Rb", "1a", 0, 0, 0], ["Rb", "1e", 0.5, 0.5, 0], ["Ce", "1f", 0, 0.5, 0.5], ["Sc", "1g", 0.5, 0, 0.5], ["S", "2m", 0.2533, 0, 0.6949], ["S", "2n", 0.289, 0.5, 0.3126]], "relaxed_in": "r²SCAN+rVV10", "starting_structure": "a calculated one from the Alexandria database"}, "values": {"refractive_index_at_long_wavelengths": 2.06, "electronic_permittivity": 4.24, "refractive_index_at_589_nm": 2.13, "refractive_index_at_589_nm_by_polarisation": {"perpendicular to the ab plane": 2.04, "along b": 2.18, "along a": 2.18}, "birefringence_at_long_wavelengths": 0.109, "birefringence_at_589_nm": 0.138, "abbe_number": null, "onset_of_direct_absorption_at_1_per_μm_eV": 2.62, "onset_above_band_gap_eV": 0.08, "onset_of_direct_absorption_at_10_per_μm_eV": 5.16, "direct_absorption_at_589_nm_per_μm": 0, "efficiency_of_an_ideal_solar_cell_0.5_μm_thick_by_direct_absorption_percent": 9.4}, "ground_state": {"method": "r²SCAN+rVV10", "program": "dft", "energy_above_hull_meV_per_atom": 34, "magnetic_order": "ferromagnetic", "kind_of_order_is_decided_in_this_method": false}, "notes_on_the_results": {"notes": ["Every transition is moved up by 2.20 eV, which makes the least direct gap 2.55 eV, as in HSE06. That is also its band gap.", "The transition across r²SCAN+rVV10's least direct gap, at the zone-boundary point k = (0.5, 0.5, −0.5), is weak: its Kane energy 2|p|²/m is 0.02 eV, as a mean over polarisations. The first transition at that point whose mean Kane energy is 1 eV or more lies 2.27 eV higher.", "Some polarisation reaches 1 per μm at 2.55 eV, and at 2.84 eV all of them do, a spread of 0.29 eV. The first polarisation lies along b and the last nearly perpendicular to the ab plane, 90° apart.", "Up to 10 eV, the mean ε₂, smoothed by 0.1 eV, has peaks of 0.46 at 3.0 eV, 6.3 at 5.7 eV and 5.0 at 6.9 eV.", "The mean index rises by 0.1019 from 656 to 486 nm, for an Abbe number of 11.1, which doesn't count, since the crystal absorbs at or near those wavelengths.", "Sunlight (AM1.5G) offers 5.7 mA/cm² above the band gap of 2.55 eV, of which a film 500 nm thick on a mirror, with no reflection at its front, absorbs 4.5. With only the radiative loss of a perfect absorber with that gap, a film's efficiency would be 9.4%. That is as uncertain as the absorption near the edge.", "The shift exceeds the gap that it corrects, so the strength of the absorption near the edge is uncertain. Where that absorption is strong, the index is uncertain too, even at long wavelengths. In a magnet one shift for all transitions is crude, and those within an ion's own shell, which colour many such crystals, are missing. r²SCAN+rVV10 misplaces the f levels of Ce, so the transitions from or to them are unreliable.", "The remaining notes are on the crystal's structure and ground state.", "The magnetic order is undecided, since the lowest states are too close to rank with confidence.", "The gap depends on the order: in r²SCAN+rVV10 and on the same k-points, another state, with opposed spins and no net moment, has a gap that is 0.07 eV wider."]}, "run_times": {"this_property": ["HSE06 single point with band energies, with its SCF unconverged (8 atoms, 45 k-points, bands at 8 k-points, spin-polarised): 20 s on 16 vCPUs (AMD EPYC).", "HSE06 single point with band energies (8 atoms, 45 k-points, bands at 8 k-points, spin-polarised): 3.5 min on 16 vCPUs (Intel Xeon).", "r²SCAN+rVV10 single point with independent-particle optics, 2 runs (8 atoms, 210 k-points, spin-polarised): 47 s (1 k-point for the optics, 28 empty bands) and 2.2 min (56 empty bands, k·p interpolation between the k-points) on 16 vCPUs (AMD EPYC).", "Together these used 1.8 vCPU-hours."]}}